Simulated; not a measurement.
{"formula": "Bi2MnTe4", "space_group": "R-3m", "property": "relaxed structure and ground state", "method": {"name": "PBE0", "program": "dft", "in_general": "The crystal is relaxed with density functional theory in a plane-wave PAW code, using PBE0, a hybrid functional with a quarter of exact exchange, with spin. DFT starts from a learned potential's guess (PET-MAD or PET-OMat) where that lies near the starting structure, and from the starting structure too where the guess goes far. A few collinear magnetic orders are tried wherever a moment survives, and the relaxation keeps the starting symmetry unless such an order lowers it. All this is at 0 K, for perfectly ordered crystals, without zero-point energy, spin–orbit coupling, a Hubbard U or long-range dispersion forces. Here r²SCAN relaxes each crystal first and searches its magnetic orders. PBE0 then relaxes it again on a coarser k-mesh, and its energy is corrected to the usual mesh by the change that r²SCAN shows between the two. In HSE06, where we tested it, that leaves an error of about 2 meV per atom in an insulator, and up to 20 in a metal. Where both functionals give a crystal no moments and a gap of over 0.15 eV, and r²SCAN shows that the coarser mesh displaces its structure, that is corrected in the same way.", "caveats": ["Spin–orbit coupling, which is left out, may narrow this gap. In our tests on 266 insulators with bismuth, pooled over methods from PBE and r²SCAN to hybrids and G₀W₀, it took 0.45 eV off the gap in the median, and up to 1.7."]}, "values": {"volume_Å3_per_atom": 33.2, "density_g_per_cm3": 7.03, "formation_energy_eV_per_atom": -0.385, "band_gap_eV": 1.9, "least_direct_gap_eV": 1.98, "magnetic_order": "antiferromagnetic", "net_spin_moment_μB_per_formula_unit": 0.0, "largest_atomic_spin_moment_μB": 4.6}, "structure": {"cell": {"a": 4.334, "c": 42.86}, "sites": [["Bi", "6c", 0, 0, 0.4195], ["Mn", "3a", 0, 0, 0], ["Te", "6c", 0, 0, 0.1259], ["Te", "6c", 0, 0, 0.2968]], "relaxed_in": "PBE0", "starting_structure": "a measured one from the Crystallography Open Database", "before_relaxation": {"space_group": "R-3m", "cell": {"a": 4.334, "c": 40.91}, "sites": [["Bi", "6c", 0, 0, 0.4249], ["Mn", "3a", 0, 0, 0], ["Te", "6c", 0, 0, 0.1333], ["Te", "6c", 0, 0, 0.2944]]}}, "measured": ["Measured at an unlisted temperature: a = 4.334 Å and c = 40.910 Å (Lee et al., CrystEngComm, 2013; COD 7210230). The relaxed volume is 4.8% larger. In the measured cell, the relaxed fractional coordinates put the farthest atom 0.30 Å from its measured place."], "notes_on_the_results": {"notes": ["Relaxed Bi₂MnTe₄: space group R-3m, 7 atoms in the primitive cell, 33.20 Å³ per atom, 7.03 g/cm³", "Neighbours: Bi has 6 Te (3 at 3.03 and 3 at 3.28 Å) [BiTe₆ octahedron, angles 83 to 93°]. Mn has 6 Te at 2.95 Å [MnTe₆ octahedron, angles 86 to 94°]. Te1 has 3 Bi at 3.03 Å. Te2 has 3 Mn at 2.95 Å and 3 Bi at 3.28 Å.", "The strongest bonds, judged by their lengths, form layers, and the shortest contact between those is Te–Te at 4.30 Å.", "DFT ends in this structure both from the starting structure and from a learned potential's guess. Those two relaxations were in r²SCAN, from whose result PBE0 went on.", "Formation energy: −0.385 eV per atom, from rhombohedral Bi (space group R-3m), antiferromagnetic δ-Mn (space group Im-3m, not its usual form) and trigonal Te (space group P3_121).", "Magnetism: undecided, since PBE0 can't rank its best parallel and opposed orders. The results here are for the one that is antiferromagnetic, with no net moment. Spins are parallel out to 13.00 Å, and opposed in all of the Mn–Mn pairs at 14.50 Å and in none at 15.01 Å. The spins form alternating (001) layers, 14.3 Å apart. The moments within atomic spheres, whose radii are about 0.4 of each atom's shortest bond and so grow with it, are Mn ±4.60, Te1 ±0.03 μB. r²SCAN searched the magnetic orders from six collinear starts, and its best with opposed spins was then relaxed in PBE0, as were parallel spins. In PBE0 it lies 0.1 meV per Mn below them, which is too little to rank them. The order that can't be ranked against this one has a net moment. In r²SCAN itself, the best order with opposed spins lies 1.2 meV per Mn below parallel spins.", "r²SCAN had relaxed the crystal to 33.16 Å³ per atom.", "Band gap (PBE0): 1.90 eV, indirect. The least direct gap is 1.98 eV. That is in the zone of the magnetic cell, which is twice as large as the crystal's primitive cell and folds its bands. Spin–orbit coupling, which is left out, may narrow this gap. In our tests on 266 insulators with bismuth, pooled over methods from PBE and r²SCAN to hybrids and G₀W₀, it took 0.45 eV off the gap in the median, and up to 1.7. On this structure r²SCAN's gap is 1.11 eV, and its least direct gap is 1.26 eV."]}, "run_times": {"this_calculation": ["r²SCAN single point, 13 runs (spin-polarised): from 15 s (7 atoms, 64 k-points, light settings) to 50 s (7 atoms, 256 k-points, light settings) on 4 vCPUs, summing to 6.2 min.", "r²SCAN single point, 4 runs (spin-polarised): from 10 s (14 atoms, 64 k-points, light settings) to 41 s (28 atoms, 64 k-points, light settings) on 16 vCPUs (AMD EPYC), summing to 81 s.", "r²SCAN relaxation, 2 runs (7 atoms, 49 k-points, spin-polarised): 1.8 min (6 steps) and 2.2 min (12 steps) on 4 vCPUs (Intel Xeon).", "r²SCAN relaxation, 3 runs (spin-polarised): from 28 s (7 atoms, 200 k-points, 7 steps) to 43 s (14 atoms, 100 k-points, 6 steps) on 16 vCPUs (AMD EPYC), summing to 1.8 min.", "PBE0 single point, 4 runs (spin-polarised): from 53 s (7 atoms, 50 k-points) to 3.2 min (14 atoms, 25 k-points) on 16 vCPUs (AMD EPYC), summing to 7.5 min.", "PBEsol+U single point, 2 runs (16 k-points, spin-polarised): 8 s (7 atoms) and 18 s (14 atoms) on 4 vCPUs (Intel Xeon).", "PBE0 relaxation, 2 runs (spin-polarised): 3.3 min (7 atoms, 50 k-points, 4 steps) and 12 min (14 atoms, 25 k-points, 6 steps) on 16 vCPUs (AMD EPYC).", "r²SCAN single point with band energies, 3 runs (14 atoms, 100 k-points, spin-polarised): from 19 s (bands at 15 k-points) to 25 s (bands at 38 k-points) on 16 vCPUs (AMD EPYC), summing to 65 s.", "PBE0 single point with band energies (14 atoms, 25 k-points, bands at 6 k-points, spin-polarised): 5.0 min on 16 vCPUs (AMD EPYC).", "Together these used 9.3 vCPU-hours."]}}